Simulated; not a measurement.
{"formula": "YPdBi", "space_group": "F-43m", "property": "electronic permittivity and Born charges", "method": {"name": "HSE06 perturbation theory, with the ions held, on the structure from r²SCAN", "program": "dft", "known_error": "In our tests of HSE06 on 19 crystals without moments, the electronic permittivity was typically 2% from the measured one, and at worst 35% too low."}, "notes": ["The indices and the reflectance, at normal incidence, hold well below the gap and above the vibrations, and the polarisability is by Clausius and Mossotti's relation.", "The structure's stability wasn't tested in HSE06.", "The remaining notes are on the crystal's structure and ground state.", "The ground state's two gaps alone don't show whether spin–orbit coupling has inverted the bands.", "Without spin–orbit coupling, the gap in r²SCAN of a compound of Pb, Bi or Po can be far wider than the real one, as it is in PbTe and Bi₂Te₃.", "With spin–orbit coupling a gap in r²SCAN is usually too narrow, unless the bands are inverted, so it needn't be nearer the real one than the gap without."], "caution": "Some of these results are doubtful; see the notes after them.", "structure": {"cell": {"a": 6.686}, "sites": [["Y", "4a", 0, 0, 0], ["Pd", "4c", 0.25, 0.25, 0.25], ["Bi", "4b", 0.5, 0.5, 0.5]], "relaxed_in": "r²SCAN", "starting_structure": "a calculated one from the Materials Project"}, "values": {"electronic_permittivity": 20.0, "refractive_index": 4.47, "principal_refractive_indices": [4.471, 4.471, 4.471], "birefringence": 0.0, "reflectance_below_the_gap": 0.403, "electronic_polarisability_Å3_per_formula_unit": 15.4, "electronic_permittivity_tensor": [[20.0, 0, 0], [0, 20.0, 0], [0, 0, 20.0]], "born_charges_e": [{"site": "Y", "mean": 2.56}, {"site": "Pd", "mean": -1.48}, {"site": "Bi", "mean": -1.08}]}, "ground_state": {"method": "r²SCAN", "program": "dft", "energy_above_hull_meV_per_atom": 0, "magnetic_order": "none"}, "notes_on_the_results": {"notes": ["Where the gap without exact exchange is narrow or closed, as it is here, HSE06's electronic permittivity can be far off.", "Spin–orbit coupling more than halves the gap in r²SCAN, so these values, which leave it out, may be far off."]}, "run_times": {"this_property": ["HSE06 single point (3 atoms, 5×5×5 k-mesh): 12 s on 16 vCPUs (AMD EPYC).", "HSE06 DFPT permittivity and Born charges with their ground state (3 atoms, 5×5×5 k-mesh, 8×8×8 non-uniform k-mesh for the field's response in a reduced basis, 3×3×3 k-mesh for the exact exchange in that response): 76 s on 16 vCPUs (AMD EPYC).", "Together these used 23 vCPU-minutes."]}}